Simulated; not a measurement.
{"formula": "HfNbAu6", "space_group": "C2/m", "property": "electric field gradients and quadrupole couplings", "method": {"name": "r²SCAN", "program": "dft", "known_error": "These runs use's own PAW data, which differ from the ground state's."}, "notes": ["The gradients are for atoms at rest. Vzz is the tensor's principal value of largest size. A coupling is the size of eQVzz/h, for the isotope's tabulated quadrupole moment Q (Stone, IAEA, INDC(NDS)-0833, 2021). A site's number counts its element's sites in the structure's order.", "Spin–orbit coupling is left out, which can move the gradients at and beside Hf and Au. In our tests it moved some heavy elements' by next to nothing, and Bi's in Bi₂Se₃ by over half."], "caution": "Some of these results are doubtful; see the notes after them.", "structure": {"cell": {"a": 8.666, "b": 4.351, "c": 8.671, "beta": 119.92}, "sites": [["Hf", "2a", 0, 0, 0], ["Nb", "2d", 0, 0.5, 0.5], ["Au", "4i", 0.1269, 0, 0.3771], ["Au", "4i", 0.2474, 0, 0.7488], ["Au", "4i", 0.3772, 0, 0.1271]], "relaxed_in": "r²SCAN", "starting_structure": "a calculated one from the Alexandria database"}, "values": {"sites": {"Hf": {"Vzz_1e21_V_per_m2": 9.79, "asymmetry": 0.25, "isotope": "177Hf", "quadrupole_coupling_size_MHz": 798, "highest_NQR_line_MHz": 170}, "Nb": {"Vzz_1e21_V_per_m2": 6.33, "asymmetry": 0.16, "isotope": "93Nb", "quadrupole_coupling_size_MHz": 49.0, "highest_NQR_line_MHz": 8.15}, "Au1": {"Vzz_1e21_V_per_m2": -4.35, "asymmetry": 0.47, "Vzz_axis": "at 55° to its shortest bond (to Au)", "isotope": "197Au", "quadrupole_coupling_size_MHz": 57.5, "highest_NQR_line_MHz": 29.8}, "Au2": {"Vzz_1e21_V_per_m2": 8.58, "asymmetry": 0.06, "Vzz_axis": "at 50° to its shortest bond (to Au)", "isotope": "197Au", "quadrupole_coupling_size_MHz": 113, "highest_NQR_line_MHz": 56.8}, "Au3": {"Vzz_1e21_V_per_m2": -4.75, "asymmetry": 0.25, "Vzz_axis": "at 36° to its shortest bond (to Nb)", "isotope": "197Au", "quadrupole_coupling_size_MHz": 62.8, "highest_NQR_line_MHz": 31.7}}}, "ground_state": {"method": "r²SCAN", "program": "dft", "energy_above_hull_meV_per_atom": 95, "magnetic_order": "none"}, "notes_on_the_results": {"notes": ["By Löwdin's projections in the DFT code, Au1's d orbitals hold 9.59 electrons, and dxy + dx²−y² − (dxz + dyz)/2 − dz² is +0.03, with z along the axis of Vzz; Au2's d orbitals hold 9.65 electrons, and dxy + dx²−y² − (dxz + dyz)/2 − dz² is −0.04, with z along the axis of Vzz; Au3's d orbitals hold 9.58 electrons, and dxy + dx²−y² − (dxz + dyz)/2 − dz² is +0.03, with z along the axis of Vzz. These counts move charge from anions to cations, so they compare only between sites with like neighbours, and to about 0.03 electron. A positive imbalance makes Vzz more positive, but uneven p orbitals, which aren't counted, often outweigh it.", "The gradient at Au1, Au2 and Au3 is less sure than the known error says. Those of linear gold(I) were 11 to 38% too small, and those of square-planar gold(III) up to 1.9 mm/s off, most of all where the measured one is near zero.", "At Hf and Nb, a coarser mesh of k-points may change the gradient by up to a quarter, or by 0.04 × 10²¹ V/m² where it is small."]}, "run_times": {"this_property": ["r²SCAN single point with electric field gradients (8 atoms, 3,200 k-points): 1.9 min on 16 vCPUs (Intel Xeon).", "r²SCAN single point with electric field gradients on a coarser k-mesh as a check (8 atoms, 1,536 k-points): 33 s on 16 vCPUs (Intel Xeon).", "r²SCAN single point (8 atoms, 720 k-points): 21 s on 16 vCPUs (Intel Xeon).", "Together these used 45 vCPU-minutes."]}}